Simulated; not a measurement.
{"material": "amorphous Si₅₄Na₃₀Zr₁₆ oxide", "nominal_atomic_percent": {"Na": 11.76, "O": 60.78, "Si": 21.18, "Zr": 6.27}, "how_its_cells_were_made": "The learned potential PET-MAD-S 1.6 cooled 6 melts of about 101 atoms (starting temperature 3500 to 4200 K) at 76 to 92 K/ps, with its pressure corrected to DFT's, to 45% of their starting temperature, and then to 300 K in a few ps. VASP, in r²SCAN+rVV10 without spin, then relaxed each glass's atoms and volume at 0 K. Springs kept the hot anions from pairing. So fast a quench leaves more disorder than a real glass has, and the composition may really crystallise or unmix.", "cell": "Number 4 of 6. One cell's values scatter about the glass's.", "atoms_in_the_cell": {"Na": 12, "O": 62, "Si": 22, "Zr": 6}, "structure": {"method": "A learned potential's quench, last relaxed in r²SCAN+rVV10 by our DFT code.", "cubic_cell_side_angstrom": 11.369, "positions_angstrom": {"Na": [[8.4, 6.07, 6.57], [0.58, 3.17, 0.89], [7.18, 5.51, 9.68], [2.43, 2.86, 8.51], [10.84, 11.33, 9.66], [3.73, 6.67, 7.57], [2.61, 6.63, 4.01], [2.3, 9.16, 8.98], [9.6, 7.65, 10.17], [6.09, 11.09, 3.04], [2.8, 8.97, 1.8], [6.71, 2.51, 8.18]], "O": [[1.18, 2.95, 4.5], [6.39, 10.29, 11.3], [8.19, 10.57, 2.35], [1.06, 10.72, 5.49], [4.32, 10.18, 9.54], [3.65, 6.56, 1.57], [10.64, 3.44, 2.71], [3.86, 3.91, 1.24], [7.99, 10.69, 7.13], [0.68, 7.93, 1.24], [10.44, 2.97, 10.72], [5.68, 5.86, 0.14], [8.62, 4.65, 4.67], [2.68, 5.26, 10.72], [8.26, 3.81, 0.67], [1.92, 7.03, 8.9], [0.9, 4.5, 8.98], [8.31, 3.16, 9.51], [1.65, 1.57, 6.73], [8.85, 9.95, 4.83], [5.83, 2.66, 0.01], [0.25, 1.07, 2.81], [4.07, 5.95, 5.5], [7.21, 3.39, 2.93], [10.26, 6.04, 1.85], [5.88, 4.01, 6.29], [10.53, 9.45, 2.8], [7.44, 8.22, 6.41], [8.26, 8.07, 3.21], [8.63, 1.15, 0.14], [6.37, 0.33, 8.89], [4.42, 8.38, 11.3], [1.46, 5.34, 1.63], [9.31, 5.8, 8.75], [6.17, 10.22, 5.32], [4.67, 3.74, 4.05], [4.9, 8.73, 7.05], [3.38, 1.56, 4.67], [10.57, 0.65, 6.98], [2.15, 1.54, 1.1], [10.28, 9.68, 0.13], [6.02, 1.54, 4.61], [0.18, 6.14, 10.84], [4.04, 10.97, 0.64], [10.39, 3.26, 7.15], [4.79, 1.62, 2.36], [8.14, 8.2, 0.56], [3.59, 10.0, 5.15], [4.46, 11.36, 7.2], [6.81, 9.03, 8.79], [1.8, 8.63, 3.84], [6.09, 6.53, 8.05], [8.2, 2.09, 6.42], [1.14, 10.82, 8.25], [1.05, 10.49, 1.17], [8.73, 10.56, 9.61], [10.11, 1.95, 4.78], [3.19, 3.59, 6.27], [5.91, 7.88, 1.96], [4.03, 1.44, 9.57], [2.44, 11.07, 3.18], [7.48, 5.89, 2.04]], "Si": [[2.32, 2.42, 5.53], [1.44, 5.81, 9.76], [4.86, 9.94, 11.07], [11.26, 9.36, 1.36], [7.65, 9.76, 5.87], [4.46, 4.45, 5.57], [5.01, 7.14, 0.83], [8.98, 9.52, 3.28], [0.78, 0.15, 6.89], [2.12, 10.04, 4.44], [4.69, 2.08, 3.89], [8.85, 2.67, 10.99], [4.77, 10.11, 6.18], [11.24, 2.36, 3.72], [7.53, 7.51, 1.86], [7.49, 10.51, 8.65], [1.52, 0.4, 2.06], [0.24, 6.35, 1.1], [6.29, 8.01, 7.62], [9.82, 1.97, 6.39], [4.73, 0.21, 8.79], [2.96, 5.2, 0.94]], "Zr": [[7.23, 3.17, 5.01], [6.21, 4.08, 1.27], [8.35, 10.49, 0.29], [10.2, 4.14, 8.94], [8.99, 4.62, 2.7], [4.12, 1.67, 0.44]]}}, "density": {"method": "The volume that VASP's r²SCAN+rVV10 gave after the learned potential's quench.", "known_error": "It was 4% from the measured density (root mean square) in 45 oxide glasses and dense films.", "g_per_cm3": 2.75}, "thermal_conductivity": {"method": "Calculated by the harmonic theory of Allen and Feldman, in r²SCAN+rVV10 without spin, by our plane-wave PAW DFT code. That relaxed the cell's atoms again at its volume, to 0.003 eV/Å, and found its force constants by perturbation theory, at 500 eV and Γ. They were interpolated to 4×4×4 wavevectors, with the long-ranged forces of the Born charges. A mode's diffusivity sums its couplings to the others by the heat flux, and we gave that sum's delta function a Gaussian's standard deviation of 1.2 meV, which is four spacings of the lower half of the modes. The modes have Bose–Einstein statistics, and the structure is frozen at every temperature. Anharmonicity, the long free paths of sound waves, any electrons' heat and a film's interfaces are left out.", "known_error": "It usually reads low, and it failed its check on films. For about 55 bulk oxide glasses at room temperature, it gave a median 0.8 of the measured value, and 0.65 to 1.1 for eight in ten. About a quarter of those were measured as diffusivities, which we multiplied by our own heat capacities. For 19 oxide and nitride films the median was 0.8 too, but that range was 0.5 to 1.6, and it predicted the changes between one laboratory's films no better than assuming none. In–Zn and In–Ga–Zn oxides read 0.45 to 0.75, and no oxide of Hf or Zr could be checked. Other temperatures are nearly unchecked, and the cold values can be much lower still, as Si₃N₄'s was at 100 K.", "at_300_k_w_per_m_k": 0.677, "along_x_y_and_z_at_300_k_w_per_m_k": [0.745, 0.675, 0.611], "by_temperature_w_per_m_k": {"100 K": 0.395, "150 K": 0.511, "200 K": 0.586, "250 K": 0.638, "300 K": 0.677, "400 K": 0.731, "500 K": 0.765, "600 K": 0.787}}, "dielectric_response": {"method": "Perturbation theory in r²SCAN+rVV10 by our DFT code, on a shifted 2×2×2 mesh, with the ions' part from the harmonic modes at Γ. One soft mode can dominate that part in a cell.", "known_error": "These weren't themselves checked against measurements. In 356 oxide cells both constants were a median 2% above those of a method in VASP, whose static constant erred by about 25% against measured oxides. That one was 1.6 to 1.8 times too high for five of nine films with much La or Zr, and only 0.4 to 0.6 of the four highest measured constants, those of Nb₂O₅, SrTa₂O₆, LaLuO₃ and a bismuth borate.", "electronic_dielectric_constant": 2.48, "static_dielectric_constant": 8.24, "mean_born_charges_e": {"Na": 1.1, "O": -1.74, "Si": 3.13, "Zr": 4.32}}, "run_times": ["r²SCAN+rVV10 relaxation, perturbation theory with a field and Allen–Feldman sums in our DFT code (102 atoms): 501 s on 16 vCPUs (AMD EPYC)."]}